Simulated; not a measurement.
{"formula": "Mg4CoZn", "space_group": "I4/mcm", "property": "plasma frequency and Fermi velocity", "method": {"name": "r²SCAN", "program": "The DFT code and BoltzTraP2 26.3.1", "known_error": "In our tests on 28 metals, its plasma frequencies missed the measured ones by 13% in the median and were mostly too high, most of all in the magnets Fe and FeSn, at 1.7 and 2.6 times the measured."}, "notes": ["BoltzTraP2 interpolated the bands from 792 irreducible k-points. The sums over the Fermi surface are at 300 K, without spin–orbit coupling. The plasma frequency is Drude's, unscreened. All electrons are taken to have one mean free path λ, which isn't calculated. Correlations that make electrons heavier are left out.", "These are the figures of the magnetic order that is given, and can change much with that order.", "The remaining notes are on the crystal's structure and ground state.", "r²SCAN puts the magnetic metals Cr, Fe and Co too low in energy beside many of their compounds, so one that has been made can seem unstable, most of all where that element is among its competing phases.", "r²SCAN can give a metal moments that are too large, or that the real one lacks, and can choose the wrong order."], "values": {"plasma_frequency_eV": 2.96, "rms_fermi_velocity_1e5_m_per_s": 3.95, "resistivity_times_mean_free_path_1e-16_ohm_m2": 25.1, "lowest_plasma_frequency_eV": 2.67, "highest_plasma_frequency_eV": 3.09, "resistivity_times_mean_free_path_along_best_axis_1e-16_ohm_m2": 22.7, "resistivity_times_mean_free_path_along_worst_axis_1e-16_ohm_m2": 31.5}, "structure": {"cell": {"a": 6.367, "c": 11.038}, "sites": [["Mg", "16l", 0.1744, 0.6744, 0.1365], ["Co", "4a", 0, 0, 0.25], ["Zn", "4c", 0, 0, 0]], "relaxed_in": "r²SCAN", "starting_structure": "a calculated one from the Alexandria database"}, "ground_state": {"method": "r²SCAN", "program": "dft", "energy_above_hull_meV_per_atom": 115, "magnetic_order": "antiferromagnetic"}, "notes_on_the_results": {"notes": ["The plasma frequency is 3.09 eV in the ab plane and 2.67 along c, with a root mean square of 2.96. On their own k-mesh, these sums have 0.40 states per eV and atom at the Fermi level.", "The resistivity times λ is 22.7 × 10⁻¹⁶ Ω m² in the ab plane and 31.5 along c, with a harmonic mean of 25.1."]}, "run_times": {"this_property": ["r²SCAN single point with band energies, 10 runs (24 atoms, 192 k-points, spin-polarised): from 23 s (bands at 24 k-points) to 1.9 min (bands at 320 k-points) on 16 vCPUs (AMD EPYC), summing to 13 min.", "BoltzTraP2, band interpolation and Boltzmann transport, 5 runs (24 atoms): from 4 s (16 bands, 24 irreducible k-points) to 14 s (18 bands, 792 irreducible k-points) on 4 vCPUs (AMD EPYC), summing to 37 s.", "Together these used 3.5 vCPU-hours."]}}